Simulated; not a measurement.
{"formula": "EuTe", "space_group": "Fm-3m", "property": "the gap and the moments in HISS, a hybrid with two range separations", "method": {"name": "a middle-range hybrid, starting from the crystal as relaxed in r²SCAN+rVV10", "program": "our DFT code", "run_in": "HISS", "in_general": "HISS has exact exchange only at middle range (Lucero et al., 2012). Spin–orbit coupling and zero-point motion are left out. Allowing for those, in our tests it usually beat HSE06 in main-group semiconductors above 1.5 eV (tetrahedral ones mostly within 0.3), copper and silver halides, and wide-gap ionic crystals, though there it stays too narrow. Narrower gaps were too wide, and transition-metal oxides' by up to 3 eV. Our DFT code gives the levels and the moments, and our own scripts find the band edges among them.", "caveats": ["Spin–orbit coupling, which is left out, may narrow this gap. In our tests on 257 tellurides, pooled over methods from PBE and r²SCAN to hybrids and G₀W₀, it took 0.2 eV off the gap in the median, and up to 0.6.", "The ground state's runs didn't search the filling of the open d or f shell, so a state of lower energy, perhaps with a gap, may have been missed.", "With divalent europium a hybrid's gap can depend on the code. In HSE06, on the same structures of 18 such crystals, VASP's gap was 6 to about 75% narrower than that of our DFT code, with a median of 13%. The difference was mostly about 0.2 eV, so it matters most in narrow gaps. Our DFT code is probably nearer to HSE06's own result, since its all-electron and PAW gaps agreed within 3% in three such crystals, though no independent code has confirmed that.", "The authors of HISS fitted its three parameters partly to the band gaps of a small set of solids, and this crystal may have been among them."]}, "notes": ["Our DFT code calculated the crystal as relaxed in r²SCAN+rVV10, with no atom moved and in its magnetic order, in HISS, which has exact exchange only at middle range, on PBE: at most 36%, where two electrons are 0.8 Å apart, and none where they meet or are far apart."], "values": {"band_gap_by_HISS_in_eV": 1.15, "excess_of_the_least_direct_gap_over_the_band_gap_by_HISS_in_eV": 0.62}, "structure": {"cell": {"a": 6.507}, "sites": [["Eu", "4a", 0, 0, 0], ["Te", "4b", 0.5, 0.5, 0.5]], "relaxed_in": "r²SCAN+rVV10", "starting_structure": "a measured one from the Crystallography Open Database"}, "notes_on_the_results": {"notes": ["Band gap (HISS): 1.15 eV, indirect, from Γ to X. Both edges belong to the majority spin. The least direct gap within one spin is 1.78 eV, at X. Spin–orbit coupling, which is left out, may narrow this gap. In our tests on 257 tellurides, pooled over methods from PBE and r²SCAN to hybrids and G₀W₀, it took 0.2 eV off the gap in the median, and up to 0.6. With divalent europium the gap in other hybrids depends on the code: VASP's is usually narrower than our DFT code's.", "Band gap (r²SCAN+rVV10): none, as the valence and conduction bands overlap, by at least 0.22 eV. The density of states at the Fermi level, averaged over about 0.1 eV, is 0.20 per eV per atom. Its spin polarisation is 99%, in favour of the majority spin. It is a half-metal: the minority spin has a gap of 1.92 eV, with the Fermi level 1.80 eV above the gap's lower edge. But r²SCAN puts europium's filled 4f states too high, which often closes a gap, and makes what is said of the two spins unreliable. The electrons here nearly fill whole bands, so the real crystal may well be a semiconductor.", "Moments in HISS: Eu 6.94 (6.89 before) μB, with a net moment of 7.00 μB per formula unit."]}, "run_times": {"this_calculation": ["Our DFT code, HISS single point with band energies, 2 runs (2 atoms, 6×6×6 k-mesh, spin-polarised): 31 s (bands at 2 k-points) and 3.1 min (bands at 3 k-points) on 16 vCPUs (Intel Xeon)."]}}